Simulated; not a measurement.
{"formula": "C17H16INO2", "space_group": "P2_1", "property": "band gap", "method": {"name": "HSE06, without phonons or spin–orbit coupling, but for the values that name the coupling", "program": "dft", "known_error": ""}, "notes": ["HSE06's band edges were sought on its k-mesh, at points where the ground state's bands lie at or near their edges, and where its own levels pointed to a narrower gap. So a place that symmetry doesn't fix is usually taken from those bands, and is only rough.", "The change that spin–orbit coupling makes to the gap is from HSE06 made self-consistent with it.", "Coordinates of k are in the reciprocal axes of the conventional cell."], "structure": {"cell": {"a": 8.594, "b": 5.096, "c": 17.852, "beta": 102.1}, "sites": [["C", "2a", 0.0078, 0, 0.3473], ["C", "2a", 0.0091, 0.3715, 0.1692], ["C", "2a", 0.0671, 0.6459, 0.8252], ["C", "2a", 0.1155, 0.4189, 0.1165], ["C", "2a", 0.1233, 0.2489, 0.0556], ["C", "2a", 0.1734, 0.5964, 0.7706], ["C", "2a", 0.1775, 0.0289, 0.5115], ["C", "2a", 0.1872, 0.8228, 0.4612], ["C", "2a", 0.2164, 0.6376, 0.1275], ["C", "2a", 0.2316, 0.2913, 0.0092], ["C", "2a", 0.2841, 0.0428, 0.5815], ["C", "2a", 0.3286, 0.4711, 0.8097], ["C", "2a", 0.3018, 0.6277, 0.4827], ["C", "2a", 0.325, 0.6797, 0.081], ["C", "2a", 0.3339, 0.5065, 0.022], ["C", "2a", 0.401, 0.852, 0.601], ["C", "2a", 0.4099, 0.6425, 0.5523], ["H", "2a", -0.0034, 0.5311, 0.2081], ["H", "2a", 0.0533, 0.4802, 0.8617], ["H", "2a", 0.0433, 0.0828, 0.0439], ["H", "2a", 0.0589, 0.6131, 0.3691], ["H", "2a", 0.0872, 0.1781, 0.4959], ["H", "2a", 0.1927, 0.7751, 0.74], ["H", "2a", 0.2106, 0.7748, 0.1734], ["H", "2a", 0.2355, 0.1552, 0.9629], ["H", "2a", 0.2753, 0.2026, 0.6203], ["H", "2a", 0.3063, 0.2956, 0.8411], ["H", "2a", 0.3063, 0.4641, 0.4445], ["H", "2a", 0.3996, 0.4159, 0.7682], ["H", "2a", 0.3969, 0.6115, 0.8498], ["H", "2a", 0.4015, 0.8502, 0.0908], ["H", "2a", 0.4185, 0.541, 0.9857], ["H", "2a", 0.5002, 0.4921, 0.5674], ["O", "2a", 0.0302, 0.2329, 0.3608], ["O", "2a", 0.0967, 0.4033, 0.7138], ["N", "2a", 0.0809, 0.7978, 0.3903], ["I", "2a", 0.4294, 0.3924, 0.296]], "relaxed_in": "r²SCAN+rVV10", "starting_structure": "a measured one from the Crystallography Open Database"}, "values": {"band_gap_eV": 3.78, "gap_type": "indirect", "valence_top_at": "zone-boundary point k = (0, 0, 0.5)", "conduction_bottom_at": "near k = (0, 0.4, 0.46)", "least_direct_gap_eV": 3.93, "least_direct_gap_at": "near k = (0, 0.33, 0.33)", "band_gap_with_spin_orbit_eV": 3.75, "least_direct_gap_with_spin_orbit_eV": 3.89}, "ground_state": {"method": "r²SCAN+rVV10", "program": "dft", "energy_above_hull_meV_per_atom": 209, "band_gap_eV": 3.02, "band_gap_with_spin_orbit_eV": 3.0, "magnetic_order": "none"}, "notes_on_the_results": {"notes": ["The remaining notes are on the crystal's structure and ground state.", "Its volume ends 6% smaller than in the measured structure from which it began. The calculation leaves out thermal and zero-point expansion."]}, "run_times": {"this_property": ["HSE06 single point with band energies (74 atoms, 8 k-points, bands at 6 k-points): 56 s on 32 vCPUs (Intel Xeon).", "HSE06 single point with band energies (74 atoms, 6 k-points, bands at 3 k-points): 85 s on 16 vCPUs (Intel Xeon).", "HSE06+SOC single point with band energies (74 atoms, 6 k-points, bands at 3 k-points): 12 min on 32 vCPUs (Intel Xeon).", "Together these used 7.2 vCPU-hours."]}}